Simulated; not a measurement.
{"formula": "CaSe2O6", "space_group": "P2_1/c", "property": "electric field gradients and quadrupole couplings", "method": {"name": "r²SCAN", "program": "dft", "known_error": "In our tests on 74 crystals, 83 quadrupole couplings of various elements lay typically 10% from the measured ones, and within 25% four times in five, though small ones can be far off."}, "notes": ["The gradients are for atoms at rest. Vzz is the tensor's principal value of largest size. A coupling is the size of eQVzz/h, for the isotope's tabulated quadrupole moment Q (Stone, IAEA, INDC(NDS)-0833, 2021). A site's number counts its element's sites in the structure's order.", "The remaining notes are on the crystal's structure and ground state.", "The gap in r²SCAN is typically 20 to 30% too narrow, by our tests."], "caution": "The crystal's structure or ground state is in some doubt; see the notes after the results.", "values": {"sites": {"Ca": {"Vzz_1e21_V_per_m2": 2.64, "asymmetry": 0.48, "isotope": "43Ca", "quadrupole_coupling_size_MHz": 2.61, "highest_NQR_line_MHz": 0.545}, "Se1": {"Vzz_1e21_V_per_m2": 10.4, "asymmetry": 0.13}, "Se2": {"Vzz_1e21_V_per_m2": -38.5, "asymmetry": 0.65}, "O1": {"Vzz_1e21_V_per_m2": 17.8, "asymmetry": 0.09, "Vzz_axis": "towards a neighbouring Se", "isotope": "17O", "quadrupole_coupling_size_MHz": 11.0, "highest_NQR_line_MHz": 3.3}, "O2": {"Vzz_1e21_V_per_m2": 18.2, "asymmetry": 0.13, "Vzz_axis": "towards a neighbouring Se", "isotope": "17O", "quadrupole_coupling_size_MHz": 11.3, "highest_NQR_line_MHz": 3.37}, "O3": {"Vzz_1e21_V_per_m2": 12.5, "asymmetry": 0.36, "Vzz_axis": "towards a neighbouring Se", "isotope": "17O", "quadrupole_coupling_size_MHz": 7.75, "highest_NQR_line_MHz": 2.27}, "O4": {"Vzz_1e21_V_per_m2": 17.8, "asymmetry": 0.12, "Vzz_axis": "towards a neighbouring Se", "isotope": "17O", "quadrupole_coupling_size_MHz": 11.0, "highest_NQR_line_MHz": 3.3}, "O5": {"Vzz_1e21_V_per_m2": 17.5, "asymmetry": 0.59, "Vzz_axis": "at 14° to its shortest bond (to Se)", "isotope": "17O", "quadrupole_coupling_size_MHz": 10.8, "highest_NQR_line_MHz": 3.06}, "O6": {"Vzz_1e21_V_per_m2": 13.1, "asymmetry": 0.44, "Vzz_axis": "towards a neighbouring Se", "isotope": "17O", "quadrupole_coupling_size_MHz": 8.13, "highest_NQR_line_MHz": 2.36}}}, "structure": {"cell": {"a": 6.96, "b": 12.672, "c": 8.424, "beta": 125.75}, "sites": [["Ca", "4e", 0.1111, 0.0878, 0.2166], ["Se", "4e", 0.2293, 0.1403, 0.859], ["Se", "4e", 0.3937, 0.6685, 0.7612], ["O", "4e", 0.0358, 0.2296, 0.7126], ["O", "4e", 0.1513, 0.0227, 0.7669], ["O", "4e", 0.1879, 0.5766, 0.6288], ["O", "4e", 0.3036, 0.1511, 0.0812], ["O", "4e", 0.498, 0.1728, 0.9025], ["O", "4e", 0.3965, 0.1051, 0.5437]], "relaxed_in": "r²SCAN", "starting_structure": "a calculated one from the Materials Project"}, "ground_state": {"method": "r²SCAN", "program": "dft", "energy_above_hull_meV_per_atom": 51, "magnetic_order": "none"}, "notes_on_the_results": {"notes": ["By Löwdin's projections, O1's p orbital along the axis of Vzz holds 1.37 electrons, and the two across it 1.80 each on average; O2's p orbital along the axis of Vzz holds 1.35 electrons, and the two across it 1.79 each on average; O4's p orbital along the axis of Vzz holds 1.37 electrons, and the two across it 1.80 each on average. These counts move charge from anions to cations, so they compare only between sites with like neighbours, and to about 0.03 electron. In our tests such counts followed large changes of a gradient, but not always those of about 10%.", "The remaining notes are on the crystal's structure and ground state.", "The crystal's relaxation moved far from the starting structure."]}, "run_times": {"this_property": ["r²SCAN single point with electric field gradients (36 atoms, 90 k-points): 21 s on 16 vCPUs (AMD EPYC).", "r²SCAN single point (36 atoms, 90 k-points): 40 s on 16 vCPUs (AMD EPYC).", "Together these used 16 vCPU-minutes."]}}